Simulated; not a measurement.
{"series": "Capture at the (+2/+1) level of defects on a site of O in bixbyite In₂O₃", "what_changes": "the atom that is put in", "about": "These values are gathered from the members' own records, and the series may have further members that aren't given here. A pair of members is compared in the methods that have both. The methods disagree on it if two put it in opposite orders, each by more than any stated margin, and it's otherwise too close to tell if one is within that margin. Signs are counted likewise. A percentage is null where the mean size is within the margin. Agreement between methods doesn't show that they're right.", "quantities": [{"quantity": "the level above the valence band, in eV", "methods_and_checks": ["DFT, in supercells of 120 to 224 sites, with the screened hybrid HSE06, r²SCAN with 1/ε∞ of exact exchange (DD-r²SCAN), the middle-range hybrid HISS and plain r²SCAN. Each has its own band edges and its own curves, along the line between the two charges' minima. A small v is a vacancy. HSE06's levels passed their lab check, missing 55 measured ones, mostly in Si, Ge and GaN, by 0.13 eV on average (10% of the gap), while HISS's and r²SCAN's failed it. HSE06's differences within a host missed by 0.14 eV, nearly their own mean size, its only three in oxides were about 0.4 eV too shallow, and no gate oxide or silicon nitride was checked."], "members": [{"member": "v_O", "note": "It's outside the gap in r²SCAN.", "HSE06": 2.53, "DD-r²SCAN": 3.05, "HISS": 3.23, "r²SCAN": 1.69}, {"member": "N_O", "note": "+1 is never the stable charge.", "HSE06": 1.54, "DD-r²SCAN": 2.07, "HISS": 2.11, "r²SCAN": 0.76}, {"member": "P_O", "note": "+2 is never the stable charge. Its own record has further notes. In P_O(+2), P has left its site.", "HSE06": 1.54, "DD-r²SCAN": 2.05, "HISS": 2.03, "r²SCAN": 0.91}, {"member": "S_O", "note": "+1 is never the stable charge. Its own record has further notes.", "HSE06": 2.08, "DD-r²SCAN": 2.46, "HISS": 2.71, "r²SCAN": 1.09}, {"member": "As_O", "note": "+2 is never the stable charge. Its own record has further notes. In As_O(+2), As has left its site.", "HSE06": 1.51, "DD-r²SCAN": 2.0, "HISS": 1.97, "r²SCAN": 0.87}, {"member": "Se_O", "note": "+1 is never the stable charge.", "HSE06": 2.0, "DD-r²SCAN": 2.39, "HISS": 2.59, "r²SCAN": 1.1}, {"member": "Br_O", "note": "Its own record has further notes. It's outside the gap in r²SCAN.", "HSE06": 0.37, "HISS": 0.79}, {"member": "Te_O", "note": "+1 is never the stable charge.", "HSE06": 2.31, "DD-r²SCAN": 2.74, "HISS": 2.88, "r²SCAN": 1.52}]}, {"quantity": "the mean of the two charges' relaxation energies, in eV", "methods_and_checks": ["DFT, in supercells of 120 to 224 sites, with the screened hybrid HSE06, r²SCAN with 1/ε∞ of exact exchange (DD-r²SCAN), the middle-range hybrid HISS and plain r²SCAN. Each has its own band edges and its own curves, along the line between the two charges' minima. A small v is a vacancy. These missed their lab check: 20 in HSE06, mostly in GaN, were too large by 0.17 eV on average (53% of their mean), as an offset and not a factor, though changes within a host were good to 28%."], "members": [{"member": "v_O", "note": "HSE06's, DD-r²SCAN's, HISS's and r²SCAN's rest on an extended curve.", "r²SCAN": 0.37}, {"member": "N_O", "note": "+1 is never the stable charge.", "HSE06": 1.27, "DD-r²SCAN": 1.36, "HISS": 1.46, "r²SCAN": 1.06}, {"member": "P_O", "note": "+2 is never the stable charge. Its own record has further notes. In P_O(+2), P has left its site.", "HSE06": 0.83, "DD-r²SCAN": 0.88, "HISS": 0.95, "r²SCAN": 0.72}, {"member": "S_O", "note": "+1 is never the stable charge. Its own record has further notes. HSE06's, DD-r²SCAN's, HISS's and r²SCAN's rest on an extended curve. In r²SCAN the relaxation energy of S_O(+2) is from a calculated point that the curves leave out, where the carrier has partly spread.", "DD-r²SCAN": 2.31, "HISS": 2.48}, {"member": "As_O", "note": "+2 is never the stable charge. Its own record has further notes. In As_O(+2), As has left its site.", "HSE06": 0.78, "DD-r²SCAN": 0.83, "HISS": 0.89}, {"member": "Se_O", "note": "+1 is never the stable charge. HSE06's, DD-r²SCAN's, HISS's and r²SCAN's rest on an extended curve.", "HSE06": 1.67, "DD-r²SCAN": 1.78, "HISS": 1.91, "r²SCAN": 1.42}, {"member": "Br_O", "note": "Its own record has further notes. HSE06's, DD-r²SCAN's and r²SCAN's rest on an extended curve.", "HSE06": 1.11, "DD-r²SCAN": 1.22, "HISS": 1.31}, {"member": "Te_O", "note": "+1 is never the stable charge. HSE06's, DD-r²SCAN's, HISS's and r²SCAN's rest on an extended curve.", "HSE06": 1.13, "DD-r²SCAN": 1.22, "HISS": 1.3, "r²SCAN": 0.99}]}, {"quantity": "the classical barrier to capturing an electron, in eV, where the level is in the gap and the curves give one under 2.5", "methods_and_checks": ["DFT, in supercells of 120 to 224 sites, with the screened hybrid HSE06, r²SCAN with 1/ε∞ of exact exchange (DD-r²SCAN), the middle-range hybrid HISS and plain r²SCAN. Each has its own band edges and its own curves, along the line between the two charges' minima. A small v is a vacancy. These missed their lab check: half of 16 in HSE06 were 0.12 to 2.3 eV where the measured activation energy is under 0.09, so a high one doesn't show that the real capture is slow."], "members": [{"member": "v_O", "note": "HSE06's, DD-r²SCAN's and HISS's rest on an extended curve.", "HSE06": 0.07, "DD-r²SCAN": 0.01, "HISS": 0.05}, {"member": "N_O", "note": "+1 is never the stable charge.", "HSE06": 0.01, "DD-r²SCAN": 0.0, "HISS": 0.0, "r²SCAN": 0.01}, {"member": "P_O", "note": "+2 is never the stable charge. Its own record has further notes. In P_O(+2), P has left its site.", "HSE06": 0.01, "DD-r²SCAN": 0.08, "HISS": 0.07, "r²SCAN": 0.0}, {"member": "S_O", "note": "+1 is never the stable charge. Its own record has further notes. HSE06's is 0.2 to 0.4, by where the extension begins. DD-r²SCAN's and r²SCAN's rest on an extended curve."}, {"member": "As_O", "note": "+2 is never the stable charge. Its own record has further notes. In As_O(+2), As has left its site. r²SCAN's rests on an extended curve.", "HSE06": 0.03, "r²SCAN": 0.0}, {"member": "Se_O", "note": "+1 is never the stable charge. HSE06's, DD-r²SCAN's, HISS's and r²SCAN's rest on an extended curve.", "DD-r²SCAN": 0.06}, {"member": "Br_O", "note": "Its own record has further notes."}, {"member": "Te_O", "note": "+1 is never the stable charge. HSE06's, DD-r²SCAN's, HISS's and r²SCAN's rest on an extended curve.", "DD-r²SCAN": 0.03, "HISS": 0.07}]}, {"quantity": "the classical barrier to capturing a hole, in eV, where the level is in the gap and the curves give one under 2.5", "methods_and_checks": ["DFT, in supercells of 120 to 224 sites, with the screened hybrid HSE06, r²SCAN with 1/ε∞ of exact exchange (DD-r²SCAN), the middle-range hybrid HISS and plain r²SCAN. Each has its own band edges and its own curves, along the line between the two charges' minima. A small v is a vacancy. These missed their lab check: half of 16 in HSE06 were 0.12 to 2.3 eV where the measured activation energy is under 0.09, so a high one doesn't show that the real capture is slow."], "members": [{"member": "v_O", "note": "HSE06's rests on an extended curve."}, {"member": "N_O", "note": "+1 is never the stable charge. HISS's rests on an extended curve.", "HSE06": 0.03, "r²SCAN": 0.02}, {"member": "P_O", "note": "+2 is never the stable charge. Its own record has further notes. In P_O(+2), P has left its site. DD-r²SCAN's and HISS's rest on an extended curve.", "HISS": 0.44, "r²SCAN": 0.02}, {"member": "S_O", "note": "+1 is never the stable charge. Its own record has further notes.", "HSE06": 0.02, "DD-r²SCAN": 0.0, "HISS": 0.0}, {"member": "As_O", "note": "+2 is never the stable charge. Its own record has further notes. In As_O(+2), As has left its site. DD-r²SCAN's and HISS's rest on an extended curve.", "r²SCAN": 0.02}, {"member": "Se_O", "note": "+1 is never the stable charge.", "HSE06": 0.01, "DD-r²SCAN": 0.05, "HISS": 0.04, "r²SCAN": 0.04}, {"member": "Br_O", "note": "Its own record has further notes. DD-r²SCAN's rests on an extended curve.", "DD-r²SCAN": 0.02, "HISS": 0.05}, {"member": "Te_O", "note": "+1 is never the stable charge.", "r²SCAN": 0.06}]}]}